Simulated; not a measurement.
{"formula": "TaCoIr", "space_group": "P6_3/mmc", "property": "plasma frequency and Fermi velocity", "method": {"name": "r²SCAN", "program": "The DFT code and BoltzTraP2 26.3.1", "known_error": "In our tests on 28 metals, its plasma frequencies missed the measured ones by 13% in the median and were mostly too high, most of all in the magnets Fe and FeSn, at 1.7 and 2.6 times the measured."}, "notes": ["BoltzTraP2 interpolated the bands from 468 irreducible k-points. The sums over the Fermi surface are at 300 K, without spin–orbit coupling. The plasma frequency is Drude's, unscreened. All electrons are taken to have one mean free path λ, which isn't calculated. Correlations that make electrons heavier are left out.", "These are the figures of the magnetic order that is given, and can change much with that order.", "The remaining notes are on the crystal's structure and ground state.", "r²SCAN puts the magnetic metals Cr, Fe and Co too low in energy beside many of their compounds, so one that has been made can seem unstable, most of all where that element is among its competing phases.", "r²SCAN can give a metal moments that are too large, or that the real one lacks, and can choose the wrong order."], "structure": {"cell": {"a": 4.244, "c": 5.344}, "sites": [["Ta", "2c", "1/3", "2/3", 0.25], ["Co", "2d", "1/3", "2/3", 0.75], ["Ir", "2a", 0, 0, 0]], "relaxed_in": "r²SCAN", "starting_structure": "a calculated one from the Open Quantum Materials Database"}, "values": {"plasma_frequency_eV": 3.25, "rms_fermi_velocity_1e5_m_per_s": 3.12, "resistivity_times_mean_free_path_1e-16_ohm_m2": 17.6, "lowest_plasma_frequency_eV": 2.73, "highest_plasma_frequency_eV": 4.1, "resistivity_times_mean_free_path_along_best_axis_1e-16_ohm_m2": 11.4, "resistivity_times_mean_free_path_along_worst_axis_1e-16_ohm_m2": 24.0}, "ground_state": {"method": "r²SCAN", "program": "dft", "energy_above_hull_meV_per_atom": 1, "magnetic_order": "antiferromagnetic"}, "notes_on_the_results": {"notes": ["The plasma frequency is 2.73 eV in the ab plane and 4.10 along c, with a root mean square of 3.25. On their own k-mesh, these sums have 0.58 states per eV and atom at the Fermi level.", "The resistivity times λ is 24.0 × 10⁻¹⁶ Ω m² in the ab plane and 11.4 along c, with a harmonic mean of 17.6."]}, "run_times": {"this_property": ["r²SCAN single point with band energies (6 atoms, 1,296 k-points, bands at 80 k-points, spin-polarised): 42 s on 4 vCPUs (AMD EPYC).", "r²SCAN single point with band energies, 4 runs (6 atoms, 1,296 k-points, spin-polarised): from 21 s (bands at 210 k-points) to 31 s (bands at 320 k-points) on 16 vCPUs (AMD EPYC), summing to 95 s.", "BoltzTraP2, band interpolation and Boltzmann transport, 3 runs (6 atoms, 8 bands): from 8 s (80 irreducible k-points) to 11 s (468 irreducible k-points) on 4 vCPUs (Intel Xeon), summing to 29 s.", "Together these used 30 vCPU-minutes."]}}